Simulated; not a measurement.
{"formula": "Al8C3N4", "space_group": "R-3m", "property": "pair of antisites", "of": {"defect": "C and N on each other's sites", "charge": 0}, "method": {"name": "r²SCAN supercell, relaxed in a fixed cell", "program": "dft", "known_error": "It wasn't checked against measurement; in seven tests a larger cell changed it by up to 0.34 eV, and may change it by more where the two atoms aren't neighbours or leave their sites."}, "notes": ["Two nearby atoms of unlike elements, from among C and N, were exchanged in a supercell of 105 atoms that repeats every 8.5 Å, and all atoms were relaxed in the fixed cell.", "An element's sites are numbered in the order in which the structure lists them."], "values": {"energy_to_exchange_two_nearby_atoms_eV": -1.8}, "structure": {"cell": {"a": 3.213, "c": 55.348}, "sites": [["Al", "6c", 0, 0, 0.0627], ["Al", "6c", 0, 0, 0.1501], ["Al", "6c", 0, 0, 0.2252], ["Al", "6c", 0, 0, 0.3158], ["C", "3a", 0, 0, 0], ["C", "6c", 0, 0, 0.1901], ["N", "6c", 0, 0, 0.0958], ["N", "6c", 0, 0, 0.2826]], "relaxed_in": "r²SCAN", "starting_structure": "a measured one from the Crystallography Open Database"}, "ground_state": {"method": "r²SCAN", "program": "dft", "energy_above_hull_meV_per_atom": 116, "magnetic_order": "none"}, "notes_on_the_results": {"notes": ["The cheapest pair is C2–N2 (5.12 Å), whose exchange takes −1.80 eV. Since that is below zero, the crystal is lower with some atoms exchanged than in this order.", "The mean distance to the atoms that were nearest to each site goes from 1.91 to 1.87 Å with N on C2's site (4 Al) and from 1.94 to 1.93 Å with C on N2's site (4 Al). The only distance that shortens by 0.4 Å or more, to under 3.6 Å, is Al–N, from 3.00 to 2.59 Å.", "A learned potential (PET-OMat) gave DFT its first guess, and found no other low minimum by pushing the atoms around this pair, leaving aside any in which it goes back. Further pairs were relaxed only with that potential, which puts C2–N1 (3.22 Å), C1–N2 (3.36 Å) and C1–N1 (5.30 Å) higher, though it can misrank them. The relaxation kept any symmetry that the pair has, which may be all that stops its atoms from going back."]}, "run_times": {"this_property": ["The learned potential PET-OMat, relaxations of a supercell with an antisite pair (105 atoms, 4 defect positions): 52 s on 16 vCPUs (AMD EPYC).", "r²SCAN relaxation in a fixed cell, 2 runs (105 atoms, 24 k-points, 5 steps): 62 to 84 s each on 16 vCPUs (AMD EPYC).", "r²SCAN single point, 2 runs: 22 s (15 atoms, 1,029 k-points) and 4.4 min (105 atoms, 147 k-points) on 16 vCPUs (AMD EPYC).", "r²SCAN single point (15 atoms, 168 k-points): 13 s on 4 vCPUs (AMD EPYC).", "Together these used 2.2 vCPU-hours.", "Its runs, timed or not, include those on the perfect crystal."]}}